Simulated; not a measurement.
{"formula": "Cu3ZnCo4O12", "space_group": "Im-3", "property": "magnetic ground state among collinear orders", "method": {"name": "r²SCAN+U (U = 3 eV on Cu and 2.3 eV on Co)", "program": "dft", "known_error": "It can choose the wrong order, or give one to a crystal that really has none, and on three antiferromagnets of divalent Cu in our tests, r²SCAN with a U made the strongest coupling 1.3 to 1.9 times the measured one. Its competing phases and elements may have used any of our builds. Put on one zero, their energies agreed within 0.13 meV per atom in nine of ten, but about one magnetic run in fifty ended in another state."}, "notes": ["The moments are spins alone, and a site's is that within a sphere whose radius is about 0.4 of its atom's shortest bond."], "caution": "Some of these results are doubtful; see the notes after them.", "values": {"magnetic_order": "ferrimagnetic", "kind_of_order_is_decided_in_this_method": false, "net_moment_μB_per_formula_unit": 0.39, "magnetisation_T": 0.026, "site_moments_μB": {"Co": 0.03, "O": [0.05, -0.04]}, "spin_polarisation_at_fermi_level_percent": -31, "list_of_orders": [{"order": "weak moments", "energy_meV_per_magnetic_atom": 0}, {"order": "no moments", "energy_meV_per_magnetic_atom": 3.7}, {"order": "parallel spins (1.6 μB on only 3/4 of the Co)", "energy_meV_per_magnetic_atom": 100}, {"order": "parallel spins (1.7 μB on Co)", "energy_meV_per_magnetic_atom": 111}, {"order": "spins opposed in all of the Co–Co pairs at 3.52 Å and none at 4.98 Å (1.6 μB on Co)", "energy_meV_per_magnetic_atom": 312}]}, "structure": {"cell": {"a": 7.044}, "sites": [["Cu", "6b", 0, 0.5, 0.5], ["Zn", "2a", 0, 0, 0], ["Co", "8c", 0.25, 0.25, 0.25], ["O", "24g", 0, 0.1734, 0.3052]], "relaxed_in": "r²SCAN+U (U = 3 eV on Cu and 2.3 eV on Co)", "starting_structure": "a calculated one from the Alexandria database"}, "ground_state": {"method": "r²SCAN+U", "program": "dft", "energy_above_hull_meV_per_atom": 168}, "notes_on_the_results": {"notes": ["By their coarse meshes of k-points, the list's energies can be several meV off.", "The polarisation is averaged over about 0.1 eV, and is negative since it favours the minority spin.", "The magnetic order is undecided, since the lowest states are too close to rank with confidence. One of them has no moments, and the values are for another. Spins are opposed in half of the Co–Cu pairs at 3.05 Å and in none of the Co–Co pairs at 3.52 Å.", "This is the lowest state found from 14 collinear starts. The list's distances and energies, per magnetic atom, are from rougher runs with fewer k-points, on the structure relaxed from parallel spins. With the two compared states relaxed and with the full k-points, the best other state whose large spins aren't parallel, which has no moments, lies 3.6 meV per magnetic atom higher. The list leaves out further states, from +171 up. The atoms that count as magnetic here are 2/3 of the Cu and all of the Co.", "A run that starts from free atoms' orbitals, with high parallel spins, ends instead in another metallic state with moments of 1.7 μB. That lies 24 meV per atom above the lowest state that a search of the orbitals finds, with both on a starting guess that a learned potential had relaxed and DFT hadn't.", "The ground state's Fermi level lies about 0.3 eV below a gap of about 0.4 eV, with 1 hole between them for every 20 atoms.", "The crystal comes out as a metal with its U, which suits insulators: a U favours moments, and an order of charges or orbitals that would open a gap can be missed."]}}